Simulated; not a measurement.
{"formula": "VFeGa", "space_group": "I4mm", "property": "magnetic moments under pressure", "method": {"name": "r²SCAN, from cells of slightly less and more volume with the shape and atoms relaxed, at 0 K", "program": "dft", "known_error": "In our tests of r²SCAN on three strongly magnetic metals, the net moment's fall with pressure was within 12% of the measured one in two of them, but three times too small in YFe₂, and in 29 crystals whose d ln m/d ln V was 1 or more, another meta-GGA found no magnetic order in half, and typically differed by a factor of two in the rest."}, "notes": ["r²SCAN can give V, Cr or Mn moments that are too large, or that the real metal lacks, and may then make it far too soft. In one test, on ten metals in which a third or more of the atoms were of those elements and had at least 1 μB, three bulk moduli were 24 to 43% below the measured ones, and the rest within 18%.", "The remaining notes are on the crystal's structure and ground state.", "r²SCAN puts the magnetic metals Cr, Fe and Co too low in energy beside many of their compounds, so one that has been made can seem unstable, most of all where that element is among its competing phases.", "r²SCAN can give a metal moments that are too large, or that the real one lacks, and can choose the wrong order."], "caution": "The crystal's structure or ground state is in some doubt; see the notes after the results.", "values": {"log_moment_slope_with_log_volume": 3.28, "hydrostatic_bulk_modulus_GPa": 127}, "structure": {"cell": {"a": 2.999, "c": 8.629}, "sites": [["V", "2a", 0, 0, 0], ["Fe", "2a", 0, 0, 0.3531], ["Ga", "2a", 0, 0, 0.6828]], "relaxed_in": "r²SCAN", "starting_structure": "a calculated one from the Alexandria database"}, "ground_state": {"method": "r²SCAN", "program": "dft", "energy_above_hull_meV_per_atom": 101, "magnetic_order": "ferrimagnetic", "kind_of_order_is_decided_in_this_method": false}, "notes_on_the_results": {"notes": ["With 2% less and more volume (steps of 0.02 in ln V), and the shape and atoms relaxed, in the same magnetic order, the pressure changes by +2.70 and −2.39 GPa, which is a bulk modulus of 127 GPa. Each 1% of volume changes a by 0.38% and c by 0.23%.", "The integral of the spin density's size, which is 1.20 μB per atom, changes by −6.55% when squeezed and by +6.58% when stretched, so d ln m/d ln V is 3.28. The net moment changes by +0.050 and −0.067 μB per formula unit.", "The remaining notes are on the crystal's structure and ground state.", "The magnetic order is undecided, since the lowest states are too close to rank with confidence."]}, "run_times": {"this_property": ["r²SCAN relaxation in a fixed cell, 5 runs (3 atoms, 6,561 k-points, spin-polarised): from 22 s (1 step) to 43 s (3 steps) on 16 vCPUs (Intel Xeon), summing to 2.6 min."]}}